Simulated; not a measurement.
{"formula": "AgInW2O8", "space_group": "P2/c", "property": "relaxed structure and formation energy", "method": {"name": "r²SCAN", "program": "our DFT code", "known_error": "On oxides and halides in our tests, it missed measured formation enthalpies by 0.07 eV per atom and volumes by 1% on average. Its competing phases and elements may have used any of our builds. Put on one zero, their energies agreed within 0.13 meV per atom in nine of ten, but about one magnetic run in fifty ended in another state."}, "notes": ["A learned potential took the relaxation's first steps, and DFT finished it. No distortion of lower symmetry was looked for, except any that an order of spins or orbitals brings, so the crystal may be unstable against one.", "The values with spin–orbit coupling rest on a further run, with no atom moved. All the others leave it out. In our tests on six compounds, our DFT code and VASP differed by 0.01 eV per atom on average in the coupling's effect on the formation energy.", "The hull is built from a list of measured and predicted phases of these elements, in the same method. Most of those were relaxed by a learned potential and then loosely by DFT, which in a few left the potential's cell as it was.", "In our tests the cohesive energies of 22 transition metals missed by 0.4 eV per atom on average, and a compound carries its elements' errors in proportion.", "A label such as O1 counts that element's sites, in the structure's order.", "The formation energy is relative to fcc Ag, tetragonal In, bcc W and O₂ molecules.", "r²SCAN puts Cu's and Ag's filled d levels too high, so such a compound's gap is typically 0.8 to 1.5 eV too narrow, and can close."], "values": {"formation_energy_eV_per_atom": -1.98, "energy_above_hull_meV_per_atom": 0, "cohesive_energy_eV_per_atom": 5.64, "band_gap_eV": 2.41, "gap_is_direct": false, "least_direct_gap_eV": 2.48, "density_g_per_cm3": 7.89, "volume_Å3_per_atom": 12.59, "magnetic_order": "none", "formation_energy_with_spin_orbit_eV_per_atom": -1.969, "band_gap_with_spin_orbit_eV": 2.33, "least_direct_gap_with_spin_orbit_eV": 2.39, "dimensions_of_bonding": 3, "is_polar": false, "nearest_neighbours_Å": {"W–O": 1.73, "In–O": 2.09, "Ag–O": 2.38}, "neighbours": {"Ag": "6 O (2 at 2.38, 2 at 2.41 and 2 at 2.49 Å) [AgO₆ octahedron, angles 74 to 115°]", "In": "6 O (2 at 2.09, 2 at 2.16 and 2 at 2.29 Å) [InO₆ octahedron, angles 76 to 108°]", "W": "6 O at 1.73 to 2.22 Å [WO₆ octahedron, uneven bonds, angles 72 to 103°]", "O1": "1 W at 1.73 Å and 2 Ag at 2.41 and 2.49 Å", "O2": "2 W at 1.87 and 2.07 Å (112° apart) and 1 Ag at 2.38 Å", "O3": "2 W at 1.96 and 2.22 Å and 1 In at 2.09 Å", "O4": "1 W at 1.87 Å and 2 In at 2.16 and 2.29 Å"}, "shortest_distances_of_other_pairs_Å": {"W–W": 3.26, "In–In": 3.32, "Ag–Ag": 3.33, "In–W": 3.57, "Ag–W": 3.74}, "lowest_mixture_of_other_formulas": [{"formula": "Ag2W2O7", "space_group": "P-1", "share_of_atoms": 0.458, "formation_energy_eV_per_atom": -1.746, "structure_is_from": "the Materials Project"}, {"formula": "In2WO6", "space_group": "Pbcn", "share_of_atoms": 0.375, "formation_energy_eV_per_atom": -2.057, "structure_is_by_analogy": true}, {"formula": "WO3", "space_group": "Pbcn", "share_of_atoms": 0.167, "formation_energy_eV_per_atom": -2.313, "structure_is_from": "the Materials Project"}], "energy_above_that_mixture_meV_per_atom": -23}, "measured": ["Measured on InAg(WO4)2 (P2/c): band gap 3.12 eV (nanostructure, UV-vis diffuse reflectance).", "Measured: volume 12.95 Å³/atom (diffraction)."], "structure": {"cell": {"a": 10.271, "b": 5.84, "c": 5.039, "beta": 90.84}, "sites": [["Ag", "2e", 0, 0.186, 0.25], ["In", "2f", 0.5, 0.1858, 0.25], ["W", "4g", 0.2597, 0.3223, 0.7549], ["O", "4g", 0.1476, 0.1319, 0.6197], ["O", "4g", 0.1714, 0.4051, 0.0622], ["O", "4g", 0.369, 0.3961, 0.4514], ["O", "4g", 0.3847, 0.1234, 0.8963]], "relaxed_in": "r²SCAN", "before_relaxation": {"source": "a calculated one from the Materials Project", "space_group": "P2/c", "cell": {"a": 10.257, "b": 5.838, "c": 5.06, "beta": 90.83}, "sites": [["Ag", "2e", 0, 0.1839, 0.25], ["In", "2f", 0.5, 0.1851, 0.25], ["W", "4g", 0.259, 0.3235, 0.7558], ["O", "4g", 0.1463, 0.131, 0.6205], ["O", "4g", 0.1703, 0.4044, 0.0648], ["O", "4g", 0.3686, 0.3963, 0.4508], ["O", "4g", 0.385, 0.1232, 0.8964]]}}, "notes_on_the_results": {"notes": ["Through its 6 O, Ag shares edges with 2 Ag, and corners with 8 W. Through its 6 O, In shares edges with 2 In, and corners with 8 W. Through its 6 O, W shares edges with 2 W, and corners with 4 Ag and 4 In.", "Another structure of this formula, one built by analogy with a form of CuInW₂O₈, in space group C2/c, lies 3 meV per atom below the crystal, which counts as a tie, and has nearly the same volume.", "The relaxed crystal is itself among the listed phases, one from the Materials Project, and the Materials Project or the COD lists a sample in its space group.", "No moments survive from a start with parallel spins.", "The band gap is indirect, from a point near k = (0.31, 0.01, 0.43) to a point near k = (0.15, 0.5, −0.25). The least direct gap lies at a point near k = (0.14, 0.5, −0.29). Here k is in the reciprocal axes of the conventional cell."]}, "run_times": {"relaxation_and_ground_state": ["The learned potential PET-MAD, first guess at the structure, which DFT may not use (24 atoms): 12 s on 4 vCPUs (AMD EPYC).", "Our DFT code, r²SCAN single point, 2 runs (24 atoms): 7 s (36 k-points, spin-polarised) and 11 s (140 k-points) on 16 vCPUs (AMD EPYC).", "Our DFT code, r²SCAN single point (24 atoms, 24 k-points): 9 s on 4 vCPUs (AMD EPYC).", "Our DFT code, r²SCAN relaxation (24 atoms, 36 k-points, 7 steps): 13 s on 16 vCPUs (AMD EPYC).", "Our DFT code, r²SCAN single point with band energies, 3 runs (24 atoms, 36 k-points): from 9 s (bands at 47 k-points) to 13 s (bands at 75 k-points) on 16 vCPUs (AMD EPYC), summing to 31 s.", "Our DFT code, r²SCAN single point with band energies (24 atoms, 36 k-points, bands at 10 k-points): 17 s on 4 vCPUs (AMD EPYC).", "Our DFT code, r²SCAN+SOC single point with band energies (24 atoms, 24 k-points, bands at 16 k-points): 19 s on 16 vCPUs (AMD EPYC).", "Together these used 24 vCPU-minutes."]}}